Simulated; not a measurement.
{"material": "amorphous SiO₂/largely crystalline HfO₂ with an oxide layer of 75% La and 25% P", "family": "dipole layers between amorphous silica and largely crystalline hafnia", "design": {"dopant": "La", "codopant": "P", "share": 25}, "added_cations_1e14_per_cm2": {"La": 5.44, "P": 1.81}, "method": "Learned potentials made this structure. NEP89 quenched the two films, and PET-MAD relaxed them, and then, with every mass set to 25 u, melted the middle of the stack at 5000 K, held it at 3200 K for 4.5 ps, cooled it to 1400 K in 9 ps and then to 100 K, and relaxed it. r²SCAN at 500 eV (PAW, Γ point, dipole correction) then relaxed it for up to 12 steps, towards 0.12 eV/Å. Atoms tagged 0 stayed where the potentials put them, and those tagged 2 moved as one body. The undoped stacks' and crystalline oxides' values were calculated beforehand in the DFT code, with the same PAW files. A threshold shift is the vacuum step of a blank, which is the same stack with a layer of HfO₂, less this stack's. In trials with P alone, no chain of bonds joined the silica to the hafnia in 3 of 16 cells. The shift of such a cell is that of two separate faces with the oxide between them, and not of a bonded gate stack.", "check_against_measurements": "This method missed its check: for six elements, differences between mean shifts were 0.32 V off, where 0.25 was allowed and predicting no change gives 0.44. That supports a large change's direction, and not its size. The other quantities are unchecked. No measured shift was compared for P.", "limits": "There is no silicon channel, gate metal or fixed charge, and the layer was put at the interface by hand. The potentials have no explicit long-range electrostatics. PET-MAD's energies favour large dipoles more than r²SCAN's do, so it probably exaggerates differences between layers. The slab's free faces can set its gap. The melt's height is fixed by an assumed volume for each oxide, which the added thickness mostly repeats.", "note": "This is one small glass. Its step scatters from glass to glass by 0.6 to 1.2 V, depending on the layer, so only the mean of many is a prediction. A state's shares are as the DFT code divides it among the atoms, and another division would give other shares.", "zero_of_the_shifts": "The blank only adds HfO₂ to HfO₂, which should shift nothing, yet its vacuum step lies 0.26 ± 0.05 V from that of the stack with no layer, for an unknown cause. So the zero of these shifts is unsure by about that much, and those from the blank were mostly more negative than the measured ones.", "threshold_shift_of_all_cells_V": {"mean": -0.515, "standard_error": 0.074, "cells": 128, "mean_from_the_stack_with_no_layer": -0.25}, "r2SCAN": {"vacuum_step_hafnia_less_silica_eV": -1.377, "slab_gap_eV": 3.879, "highest_filled_state_shares": {"O": 0.94, "Si": 0.04, "Hf": 0.0, "La": 0.02, "P": 0.0}, "lowest_empty_state_shares": {"O": 0.42, "Si": 0.0, "Hf": 0.58, "La": 0.0, "P": 0.0}, "threshold_shift_V": 0.007, "largest_force_left_eV_per_angstrom": 0.116, "dopants": {"La": {"effective_coordination_number": 5.39, "oxygen_bond_angstrom": 2.428, "share_of_its_oxygens_on_Si": 0.61, "share_of_its_oxygens_on_Hf": 0.36}, "P": {"effective_coordination_number": 3.93, "oxygen_bond_angstrom": 1.534, "share_of_its_oxygens_on_Si": 0.38, "share_of_its_oxygens_on_Hf": 0.38}}, "Si_O_Si_bridges": 38, "oxygens_on_one_Si": 19, "O_O_bonds": 0}, "structure_from_the_learned_potentials": {"cell_angstrom": [10.5, 10.5, 30.0], "elements": "O O Si O O O O Si Si O O Si O O O Si O O Si Si Si O O Si O O O Si O O Si Si O O O O O Si Si O O O Si Si O O Si O O Si O O O O O O O O O Si O Si Si O O O O Si Si O O Si Hf O O O Hf Hf O O O Hf O Hf O Hf Hf O O Hf Hf O O O O Hf O O O O Hf Hf O Hf Hf O O O O O O O O O Hf Hf Hf Hf O O O O O Hf O O Hf O O O O Hf O O O Hf Hf O O O Hf O O O O O La La La P La O P O O O La La O O O O O O O O", "tags": "1000101110101100011011011111001100111011010100010001010111100101000010001122121211112122222221222112121221121122111212221221111111121222112212211111111111111111111111", "positions_angstrom": [[9.6, 2.706, 10.678], [0.514, 7.755, 8.172], [7.578, 5.099, 6.211], [5.448, 2.96, 7.565], [10.181, 0.381, 11.581], [6.96, 9.418, 5.994], [0.547, 8.798, 13.398], [9.148, 3.186, 12.18], [2.666, 0.537, 9.666], [1.35, 4.02, 5.627], [6.952, 4.603, 15.404], [0.034, 3.964, 6.611], [1.292, 1.392, 9.749], [5.672, 6.599, 14.077], [3.249, 5.728, 5.857], [6.077, 6.374, 8.465], [7.47, 6.648, 5.637], [10.008, 6.114, 10.042], [10.243, 1.25, 10.247], [3.808, 7.034, 6.621], [6.261, 2.526, 11.95], [7.724, 2.451, 12.626], [5.039, 7.69, 5.792], [8.365, 0.815, 16.875], [0.131, 6.432, 12.666], [6.976, 9.815, 10.839], [6.485, 1.965, 10.405], [4.992, 4.92, 10.83], [6.71, 7.757, 7.898], [0.316, 5.029, 7.802], [6.794, 0.489, 9.889], [6.748, 6.279, 15.255], [4.504, 6.445, 7.995], [2.979, 3.756, 7.698], [8.159, 9.717, 16.877], [3.033, 0.496, 13.884], [8.243, 7.309, 11.678], [4.164, 3.02, 8.522], [9.361, 6.235, 11.53], [9.741, 1.279, 16.126], [4.05, 3.232, 5.374], [2.09, 6.236, 9.455], [5.555, 2.891, 5.959], [3.127, 10.355, 15.465], [9.461, 0.794, 8.805], [3.743, 1.508, 8.93], [9.966, 0.881, 7.275], [3.208, 0.306, 11.203], [0.534, 10.145, 6.963], [2.902, 4.169, 6.107], [2.411, 9.718, 8.702], [6.052, 5.928, 10.04], [6.595, 4.036, 5.447], [4.928, 9.555, 12.938], [0.008, 2.388, 6.999], [10.18, 2.944, 13.397], [8.292, 6.726, 15.111], [3.809, 5.818, 11.456], [4.203, 8.026, 10.291], [0.559, 6.25, 8.813], [9.084, 4.483, 6.045], [4.095, 0.335, 12.595], [1.488, 8.949, 7.617], [4.378, 3.838, 9.856], [8.576, 0.774, 6.465], [6.12, 1.372, 5.784], [6.996, 5.216, 7.746], [7.029, 0.372, 6.72], [3.024, 7.021, 10.561], [2.605, 8.134, 6.731], [6.599, 0.377, 8.344], [6.583, 7.89, 6.273], [8.716, 0.296, 20.321], [3.832, 0.238, 19.569], [6.452, 5.573, 24.618], [1.533, 0.325, 22.812], [7.078, 3.836, 20.184], [2.644, 9.072, 23.094], [1.313, 3.697, 19.179], [9.31, 3.824, 22.613], [0.028, 1.641, 20.422], [6.141, 7.0, 20.666], [1.245, 0.651, 18.323], [0.101, 2.373, 18.029], [4.01, 2.075, 24.582], [2.85, 7.302, 20.005], [0.058, 0.322, 24.199], [4.063, 0.326, 22.618], [9.259, 2.075, 24.573], [2.647, 2.075, 23.103], [7.894, 5.572, 23.09], [9.257, 5.578, 24.569], [6.454, 9.068, 24.618], [7.319, 7.425, 19.166], [1.201, 2.073, 24.626], [5.309, 0.32, 24.203], [4.061, 3.822, 22.619], [5.903, 6.831, 16.572], [7.015, 1.588, 16.41], [6.78, 3.821, 22.811], [9.224, 7.38, 20.075], [5.307, 7.32, 24.196], [10.023, 9.288, 19.701], [5.308, 3.821, 24.204], [7.896, 2.072, 23.096], [5.288, 2.709, 20.348], [1.246, 6.15, 16.194], [1.53, 3.823, 22.812], [9.077, 3.717, 19.606], [4.7, 7.937, 19.648], [9.308, 7.322, 22.607], [6.78, 0.322, 22.808], [2.671, 2.205, 20.982], [0.167, 5.87, 20.338], [6.11, 3.328, 16.578], [0.055, 3.823, 24.201], [3.598, 3.987, 19.98], [2.644, 5.575, 23.096], [1.2, 5.576, 24.62], [9.312, 0.327, 22.611], [2.715, 5.51, 21.056], [4.058, 7.32, 22.612], [6.453, 2.069, 24.622], [5.274, 0.789, 20.669], [7.831, 5.691, 21.001], [7.702, 2.003, 21.046], [1.881, 0.456, 20.184], [1.568, 10.076, 15.688], [3.014, 5.542, 18.602], [2.294, 9.064, 20.966], [6.701, 0.034, 19.538], [0.055, 7.322, 24.193], [7.945, 8.948, 21.086], [1.527, 7.323, 22.801], [4.01, 9.071, 24.568], [7.894, 9.072, 23.088], [0.066, 3.853, 20.784], [8.845, 1.237, 18.413], [6.778, 7.322, 22.801], [1.202, 9.07, 24.618], [0.905, 5.644, 18.107], [9.259, 9.074, 24.564], [4.009, 5.576, 24.574], [6.679, 3.918, 18.273], [3.733, 1.147, 16.346], [5.838, 4.095, 11.924], [9.902, 5.122, 15.047], [0.176, 9.053, 17.348], [6.062, 8.902, 17.726], [1.227, 7.568, 12.883], [3.586, 6.748, 15.675], [9.809, 6.991, 18.19], [3.264, 2.594, 16.762], [4.134, 3.555, 15.882], [5.064, 1.675, 12.605], [4.05, 9.111, 15.908], [6.024, 7.869, 11.955], [0.374, 0.643, 13.787], [10.162, 4.188, 17.141], [1.862, 7.791, 11.485], [1.781, 2.744, 16.569], [1.803, 7.751, 18.433], [8.853, 4.779, 12.083], [2.293, 6.992, 13.786], [5.36, 5.219, 20.343], [3.833, 2.83, 18.163]]}, "structure_after_r2SCAN": {"cell_angstrom": [10.5, 10.5, 30.0], "elements": "O O Si O O O O Si Si O O Si O O O Si O O Si Si Si O O Si O O O Si O O Si Si O O O O O Si Si O O O Si Si O O Si O O Si O O O O O O O O O Si O Si Si O O O O Si Si O O Si Hf O O O Hf Hf O O O Hf O Hf O Hf Hf O O Hf Hf O O O O Hf O O O O Hf Hf O Hf Hf O O O O O O O O O Hf Hf Hf Hf O O O O O Hf O O Hf O O O O Hf O O O Hf Hf O O O Hf O O O O O La La La P La O P O O O La La O O O O O O O O", "tags": "1000101110101100011011011111001100111011010100010001010111100101000010001122121211112122222221222112121221121122111212221221111111121222112212211111111111111111111111", "positions_angstrom": [[9.595, 2.77, 10.565], [0.514, 7.755, 8.172], [7.578, 5.099, 6.211], [5.448, 2.96, 7.565], [10.108, 0.45, 11.526], [6.96, 9.418, 5.994], [0.376, 8.84, 13.219], [9.114, 3.217, 12.06], [2.665, 0.538, 9.649], [1.35, 4.02, 5.627], [6.819, 4.495, 15.04], [0.034, 3.964, 6.611], [1.299, 1.408, 9.74], [5.492, 6.538, 13.83], [3.249, 5.728, 5.857], [6.077, 6.374, 8.465], [7.47, 6.648, 5.637], [9.979, 6.102, 9.994], [10.24, 1.298, 10.199], [3.808, 7.034, 6.621], [6.224, 2.577, 11.896], [7.706, 2.484, 12.527], [5.039, 7.69, 5.792], [8.22, 0.717, 16.494], [0.118, 6.44, 12.581], [6.998, 9.931, 10.868], [6.443, 2.049, 10.336], [4.947, 4.955, 10.826], [6.71, 7.757, 7.898], [0.316, 5.029, 7.802], [6.787, 0.564, 9.88], [6.562, 6.169, 14.982], [4.504, 6.445, 7.995], [2.979, 3.756, 7.698], [8.027, 9.623, 16.49], [2.999, 0.452, 13.768], [8.242, 7.361, 11.596], [4.164, 3.02, 8.522], [9.333, 6.266, 11.466], [9.626, 1.178, 15.803], [4.05, 3.232, 5.374], [2.091, 6.224, 9.417], [5.555, 2.891, 5.959], [3.072, 10.227, 15.297], [9.461, 0.794, 8.805], [3.743, 1.508, 8.93], [9.966, 0.881, 7.275], [3.23, 0.285, 11.16], [0.534, 10.145, 6.963], [2.902, 4.169, 6.107], [2.411, 9.718, 8.702], [6.032, 5.94, 10.038], [6.595, 4.036, 5.447], [4.992, 9.611, 12.929], [0.008, 2.388, 6.999], [10.154, 2.992, 13.267], [8.074, 6.697, 14.864], [3.745, 5.846, 11.42], [4.173, 8.054, 10.248], [0.559, 6.25, 8.813], [9.084, 4.483, 6.045], [4.116, 0.344, 12.539], [1.488, 8.949, 7.617], [4.362, 3.859, 9.845], [8.576, 0.774, 6.465], [6.12, 1.372, 5.784], [6.996, 5.216, 7.746], [7.029, 0.372, 6.72], [2.992, 7.051, 10.518], [2.605, 8.134, 6.731], [6.599, 0.377, 8.344], [6.583, 7.89, 6.273], [8.515, 0.201, 19.928], [3.647, 0.19, 19.251], [6.232, 5.49, 24.236], [1.313, 0.242, 22.43], [6.892, 3.747, 19.796], [2.424, 8.989, 22.712], [1.136, 3.606, 18.814], [9.09, 3.74, 22.232], [-0.174, 1.536, 20.051], [5.978, 6.935, 20.266], [1.066, 0.533, 18.0], [-0.06, 2.257, 17.68], [3.79, 1.992, 24.201], [2.683, 7.216, 19.626], [-0.163, 0.239, 23.818], [3.843, 0.243, 22.236], [9.038, 1.992, 24.192], [2.427, 1.992, 22.721], [7.674, 5.489, 22.709], [9.037, 5.495, 24.188], [6.233, 8.985, 24.237], [7.157, 7.313, 18.77], [0.981, 1.99, 24.244], [5.088, 0.236, 23.821], [3.84, 3.739, 22.237], [5.714, 6.603, 16.337], [6.898, 1.492, 15.976], [6.559, 3.738, 22.43], [9.039, 7.259, 19.698], [5.087, 7.237, 23.815], [9.807, 9.177, 19.359], [5.088, 3.738, 23.822], [7.676, 1.989, 22.714], [5.093, 2.623, 19.998], [1.073, 6.004, 15.868], [1.31, 3.74, 22.431], [8.894, 3.613, 19.281], [4.53, 7.87, 19.277], [9.087, 7.239, 22.225], [6.56, 0.238, 22.427], [2.425, 2.158, 20.622], [-0.028, 5.762, 19.982], [5.964, 3.203, 16.174], [-0.165, 3.74, 23.82], [3.42, 3.907, 19.628], [2.424, 5.492, 22.715], [0.98, 5.492, 24.238], [9.092, 0.244, 22.23], [2.51, 5.428, 20.674], [3.838, 7.237, 22.231], [6.232, 1.986, 24.241], [5.129, 0.703, 20.299], [7.643, 5.607, 20.624], [7.476, 1.893, 20.666], [1.703, 0.363, 19.843], [1.519, 9.932, 15.492], [2.848, 5.476, 18.213], [2.107, 8.964, 20.597], [6.512, -0.048, 19.119], [-0.165, 7.239, 23.812], [7.673, 8.844, 20.708], [1.307, 7.24, 22.42], [3.79, 8.988, 24.187], [7.674, 8.989, 22.707], [-0.096, 3.734, 20.431], [8.659, 1.143, 18.04], [6.558, 7.239, 22.419], [0.982, 8.987, 24.237], [0.713, 5.525, 17.776], [9.039, 8.99, 24.182], [3.788, 5.492, 24.192], [6.51, 3.748, 17.89], [3.661, 1.019, 16.186], [5.783, 4.134, 11.927], [9.671, 5.056, 14.768], [-0.002, 8.95, 17.0], [5.941, 8.795, 17.323], [1.145, 7.65, 12.755], [3.397, 6.586, 15.55], [9.629, 6.871, 17.828], [3.12, 2.473, 16.445], [3.97, 3.406, 15.521], [5.039, 1.715, 12.555], [3.998, 8.989, 15.734], [6.018, 7.927, 11.883], [0.37, 0.696, 13.667], [9.997, 4.064, 16.828], [1.768, 7.846, 11.344], [1.639, 2.558, 16.192], [1.625, 7.657, 18.068], [8.802, 4.815, 12.017], [2.261, 7.196, 13.656], [5.184, 5.143, 19.948], [3.629, 2.809, 17.839]]}, "run_times": ["melt and quench of 2 cells with the learned potential PET-MAD, 64 runs (166 atoms): 2,518 to 6,995 s each on 4 vCPUs (AMD EPYC, Intel Xeon).", "r²SCAN relaxation, 128 runs (166 atoms): 120 to 967 s each on 16 vCPUs (AMD EPYC, Intel Xeon).", "HSE06 single point, 4 runs (166 atoms): 465 to 1,938 s each on 16 vCPUs (AMD EPYC, Intel Xeon)."]}